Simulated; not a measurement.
{"reaction": "WF2 → WF + F", "what": "Loss of F from tungsten difluoride as a radical, in the gas", "about": "Each species is calculated as one uncharged molecule in vacuum, in its lowest form found, whatever its form in a real solid, liquid or vapour. Molecules are chosen to fill series, and some have never been made.", "series": ["Loss of F from MF2 as a radical, in the gas", "Loss of X from WX2 as a radical, in the gas", "Loss of F from WFₙ as a radical, in the gas"], "method": {"program": "The DFT code, in Gaussian basis sets, with all electrons and scalar relativity (X2C).", "structures": "Shapes, conformers and spins were searched with the learned potential OrbMol-v2. The lowest few of each spin were then relaxed in PBE0-D3(BJ), which also gave the harmonic vibrations. That used x2c-TZVPPall on C and H, and the energies' basis on other atoms.", "energies": "Single points on those structures, each with a search for lower electronic states, in x2c-TZVPPall (quadruple zeta from K on) with added diffuse functions, and with no counterpoise correction. Open shells are unrestricted, and so is a singlet where that lowers it. Each species has the spin that is lowest in ωB97M-V, which is the main method. ωB97M(2) is a double hybrid. Its second-order term can fail badly for a partly filled d shell, above all in the first row.", "CCSD(T)": "On restricted Hartree–Fock orbitals, in x2c-TZVPPall, plus MP2's change on going to x2c-QZVPPall with added diffuse functions. Hf to Hg instead have cc-pwCVTZ-PP and cc-pwCVQZ-PP, with core potentials. The valence is correlated, with any shells just under it, and the rest is frozen. It isn't extrapolated to a complete basis.", "thermal_terms": "An ideal gas at 1 bar, of rigid rotors with PBE0-D3(BJ)'s unscaled harmonic vibrations. The entropy of modes under about 100 cm⁻¹ is damped by Grimme's formula. Only one conformer counts, so entropies and free energies of floppy molecules are rough. All the methods share these terms, and the spin–orbit shift.", "charges_and_bond_orders": "Intrinsic charges and spin populations come from the DFT code's own form of intrinsic atomic orbitals, and bond orders are Wiberg–Mayer indices in similar orbitals.", "spin_orbit_coupling": "Its shift is that of self-consistent two-component PBE0, in a triple-zeta basis with spin–orbit core potentials on heavy atoms. A light degenerate radical has its first-order lowering instead, and a free F, Cl or Br atom has its hydride's shift plus that lowering (an atom's from the DFT code's built-in PBE atom)."}, "check_against_measurements": "On 30 measured transition metals' bond enthalpies (nearly all to F, Cl or methyl, and none of them to Zr or Hf), ωB97M-V is off by a mean of 18 kJ/mol (4.8%), and passes the marks that were set beforehand. Its changes between like molecules are 23% off, and 47 of the 49 clear ones have the right sign. The other methods' mean errors are PBE0-D3(BJ) 3.7%, r²SCAN-D4 6.2%, ωB97M(2) 5.3%, CCSD(T) 3.8% on 25. CCSD(T)'s leaves out 1 case with a free Cu atom or opposed spins, withheld by a rule made after this check showed that such values can be far off.", "check_of_the_search": "Of 139 random reactions that were searched again, with 2.5 times the effort and other random starts, 0 of 263 species and 2 of 32 saddles came out over 4 kJ/mol lower. The largest fall in a barrier was 41 kJ/mol (13%). The reaction enthalpies moved by a mean of 0.1 kJ/mol (0.04%). That leaves out 1 whose repeat hadn't ended.", "doubts": ["Some of these results are doubtful; see the notes after them."], "products_less_reactants": {"enthalpy_at_298_K_kJ_per_mol": {"ωB97M-V": 610.6, "PBE0-D3(BJ)": 557.1, "r²SCAN-D4": 556.4, "ωB97M(2)": 609.1, "CCSD(T)": 600.0}, "agreement": "The 5 values agree on its sign. They span 54 kJ/mol, or 9% of ωB97M-V's.", "its_parts_kJ_per_mol": {"ωB97M-V electronic energy": 608.8, "spin–orbit shift": 5.5, "PBE0-D3(BJ) zero-point energy": -5.7, "heating to 298 K": 2.1}, "PBE0-D3(BJ)_entropy_at_298_K_J_per_mol_K": 143, "ωB97M-V_Gibbs_energy_at_1_bar_kJ_per_mol": {"298 K": 568, "500 K": 537, "700 K": 506}, "D3(BJ)_dispersion's_part_of_PBE0's_value_kJ_per_mol": 1.3}, "the_broken_bond_in_PBE0-D3(BJ)": {"ligand": "F", "distances_Å": {"W–F": 1.815}, "bond_order": 0.93, "relaxed_force_constant_N_per_m": 552, "ligand's_intrinsic_charge_e": -0.43, "ligand's_Bader_charge_e": -0.66, "electronic_energy_to_part_the_unrelaxed_fragments_kJ_per_mol": 563, "their_relaxation_afterwards_kJ_per_mol": {"the rest": -7, "the ligand": 0}}, "ceilings_on_the_rate": {"method": "A rough ceiling, as no path was searched: the equilibrium constant, times the rate at which the two products would rejoin if every collision of hard spheres 5 Å across did so, and at most kT/h. A barrier to rejoining, a change of spin or the need to line up makes the real rate lower, perhaps by powers of ten. It's the forward rate alone, in the high-pressure limit, so a small molecule at a reactor's pressure can be far slower, and a surface far faster. The rates aren't checked against measurements, and an error of 10 kJ/mol changes one 8-fold at 300 °C. The methods share their entropies, whose error can be tenfold too, and isn't in the spread.", "200 °C": {"log10_of_the_rate_per_s": {"ωB97M-V": -49.8, "PBE0-D3(BJ)": -43.9, "r²SCAN-D4": -43.8, "ωB97M(2)": -49.7, "CCSD(T)": -48.7}, "spread_across_methods_in_powers_of_ten": 6.0, "in_ωB97M-V": {"set_by": "the products' parting", "ΔH_kJ_per_mol": 611, "log10_of_the_prefactor_of_exp(−ΔH/RT)_per_s": 17.6}}, "300 °C": {"log10_of_the_rate_per_s": {"ωB97M-V": -38.0, "PBE0-D3(BJ)": -33.1, "r²SCAN-D4": -33.1, "ωB97M(2)": -37.9, "CCSD(T)": -37.1}, "spread_across_methods_in_powers_of_ten": 4.9, "in_ωB97M-V": {"set_by": "the products' parting", "ΔH_kJ_per_mol": 611, "log10_of_the_prefactor_of_exp(−ΔH/RT)_per_s": 17.6}}, "400 °C": {"log10_of_the_rate_per_s": {"ωB97M-V": -29.7, "PBE0-D3(BJ)": -25.6, "r²SCAN-D4": -25.5, "ωB97M(2)": -29.6, "CCSD(T)": -28.9}, "spread_across_methods_in_powers_of_ten": 4.2, "in_ωB97M-V": {"set_by": "the products' parting", "ΔH_kJ_per_mol": 610, "log10_of_the_prefactor_of_exp(−ΔH/RT)_per_s": 17.6}}}, "species": [{"species": "WF2", "name": "tungsten difluoride", "formula": "F2W", "spin": "triplet", "⟨S²⟩_in_ωB97M-V": 2.01, "spins_tried": ["singlet", "triplet", "quintet"], "electronic_energies_of_other_low_spins_over_this_one_kJ_per_mol": {"quintet": {"ωB97M-V": 43.4, "PBE0-D3(BJ)": 2.1, "r²SCAN-D4": -11.5, "ωB97M(2)": 38.1}, "broken-symmetry singlet (a mixture of spins, with ⟨S²⟩ = 1.00 in ωB97M-V)": {"ωB97M-V": 34.8, "PBE0-D3(BJ)": 23.1, "r²SCAN-D4": -13.2, "ωB97M(2)": 36.4}}, "starts_relaxed": {"by the learned potential": 30, "by DFT, until clearly higher": 9}, "in_PBE0-D3(BJ)": {"bonds_to_the_centre": [{"ligand": "F", "count": 2, "distances_Å": {"W–F": 1.815}, "bond_order": 0.93, "relaxed_force_constant_N_per_m": 552, "ligand's_intrinsic_charge_e": -0.43}], "angles_degrees": {"F–W–F": [180]}, "centre's_charge_e": {"intrinsic": 0.85, "Bader": 1.33}, "centre's_intrinsic_spin_population": 2.06, "dipole_moment_D": 0.0, "highest_filled_level_eV": -6.04, "orbital_gap_eV": 2.95, "zero_point_energy_kJ_per_mol": 9.6, "entropy_at_298_K_J_per_mol_K": 271, "strongest_harmonic_infrared_bands_[cm⁻¹,km/mol]": [[729, 189]], "atoms_Å": "W 0.000 0.000 0.000; F -1.524 0.380 0.908; F 1.525 -0.383 -0.906"}}, {"species": "WF", "name": "tungsten monofluoride", "formula": "FW", "spin": "sextet", "⟨S²⟩_in_ωB97M-V": 8.756, "spins_tried": ["doublet", "quartet", "sextet"], "electronic_energies_of_other_low_spins_over_this_one_kJ_per_mol": {"quartet": {"ωB97M-V": 27.9, "PBE0-D3(BJ)": 62.4, "r²SCAN-D4": 56.4, "ωB97M(2)": 39.9}}, "starts_relaxed": {"by the learned potential": 30, "by DFT, until clearly higher": 3}, "in_PBE0-D3(BJ)": {"bonds_to_the_centre": [{"ligand": "F", "count": 1, "distances_Å": {"W–F": 1.885}, "bond_order": 0.82, "relaxed_force_constant_N_per_m": 422, "ligand's_intrinsic_charge_e": -0.56}], "centre's_charge_e": {"intrinsic": 0.56, "Bader": 0.69}, "centre's_intrinsic_spin_population": 4.91, "dipole_moment_D": 2.54, "highest_filled_level_eV": -5.77, "orbital_gap_eV": 3.55, "zero_point_energy_kJ_per_mol": 3.9, "entropy_at_298_K_J_per_mol_K": 255, "strongest_harmonic_infrared_bands_[cm⁻¹,km/mol]": [[645, 127]], "atoms_Å": "W 0.000 0.000 0.000; F -1.214 -1.403 -0.332"}}, {"species": "F", "name": "fluorine atom", "formula": "F", "smiles": "[F]", "spin": "doublet", "⟨S²⟩_in_ωB97M-V": 0.752}], "notes_on_the_results": {"doubts": ["WF2 has a degenerate ground state, whose spin–orbit lowering (about 15 kJ/mol to first order) is treated only roughly, and may be missed in part or wholly. Every method shares that error.", "The methods disagree on the spin of WF2: the quintet is lower in r²SCAN-D4. Every value is for the triplet.", "The methods disagree on the spin of WF2: the broken-symmetry singlet (a mixture of spins, with ⟨S²⟩ = 1.00 in ωB97M-V) is lower in r²SCAN-D4. Every value is for the triplet."]}, "run_times": ["search over shapes, conformers and spins, with the learned potential OrbMol-v2, 2 runs (2 to 3 atoms): 12 to 18 s each on 4 vCPUs (AMD EPYC, Intel Xeon).", "PBE0-D3(BJ) relaxations and vibrations, in the DFT code, 3 runs (1 to 3 atoms): 4 to 880 s each on 4 vCPUs (AMD EPYC).", "single points in four functionals, with PBE0's charges and bond orders, in the DFT code, 6 runs (1 to 3 atoms): 3 to 150 s each on 4 vCPUs (AMD EPYC).", "PBE0 single points without and with spin–orbit coupling, in the DFT code, 3 runs (2 to 3 atoms): 3 to 20 s each on 4 vCPUs (AMD EPYC).", "CCSD(T) in a triple-zeta basis, and MP2 in a quadruple-zeta one, in the DFT code (3 atoms): 29 s on 8 vCPUs (AMD EPYC).", "CCSD(T) in a triple-zeta basis, and MP2 in a quadruple-zeta one, in the DFT code, 2 runs (1 to 2 atoms): 4 to 30 s each on 4 vCPUs (AMD EPYC).", "PBE0-D3(BJ) single points of the two unrelaxed fragments, in the DFT code (2 atoms): 8 s on 4 vCPUs (AMD EPYC)."]}